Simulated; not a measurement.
{"formula": "LiAlSiO4·H2O", "space_group": "Pna2_1", "property": "spin–orbit splittings at the band edges", "method": {"name": "r²SCAN with spin–orbit coupling", "program": "dft", "known_error": "In our tests on 11 semiconductors with no atom heavier than tellurium, r²SCAN's split-off energies were typically 5% under the measured ones (in Carrier and Wei, arXiv:cond-mat/0403409), while its gaps are usually too narrow, and its spin splittings have had only one test against measurement (Sakano et al., arXiv:1205.3005)."}, "notes": ["The bands, and so the gap, were made self-consistent with spin–orbit coupling, with no atom moved.", "Coordinates of k are in the reciprocal axes of the conventional cell.", "The remaining notes are on the crystal's structure and ground state.", "The gap in r²SCAN is typically 20 to 30% too narrow, by our tests."], "values": {"r²SCAN_gap_without_the_coupling_eV": 5.54, "r²SCAN_gap_with_the_coupling_eV": 5.54, "valence_top_at": "zone-boundary point k = (0, 0.5, 0.5)", "conduction_bottom_at": "Γ", "valence_spin_splitting_meV": 0, "conduction_spin_splitting_meV": 0, "conduction_spin_splitting_coefficient_α_eV_Å": "under 0.05"}, "structure": {"cell": {"a": 10.465, "b": 8.122, "c": 4.962}, "sites": [["Li", "4a", 0.1907, 0.1857, 0], ["Al", "4a", 0.1549, 0.5852, 0.0061], ["H", "4a", -0.019, 0.0471, 0.123], ["H", "4a", 0.0255, 0.8307, 0.3732], ["Si", "4a", 0.1441, 0.3751, 0.5072], ["O", "4a", 0.0042, 0.6662, 0.069], ["O", "4a", 0.0233, 0.0816, 0.9578], ["O", "4a", 0.1724, 0.3989, 0.1866], ["O", "4a", 0.184, 0.5447, 0.6639], ["O", "4a", 0.2305, 0.2245, 0.6222]], "relaxed_in": "r²SCAN", "starting_structure": "a measured one from the Crystallography Open Database"}, "ground_state": {"method": "r²SCAN", "program": "dft", "energy_above_hull_meV_per_atom": 5, "magnetic_order": "none"}, "notes_on_the_results": {"notes": ["Without the coupling, neither edge is a threefold level that lies clear of the other bands, so no split-off energy is given.", "Spins at the valence edge: the band's two branches lie within 1 meV of each other. At the zone-boundary point k = (0, 0.5, 0.5) the level is fourfold, or nearly, so no one linear coefficient describes it.", "Spins at the conduction edge: the band's two branches lie within 1 meV of each other. Near Γ they have no splitting that is linear in k, or one with a coefficient under 0.05 eV Å."]}, "run_times": {"this_property": ["r²SCAN+SOC single point with band energies (40 atoms, 24 k-points, with a search for the band edges over many further k-points): 1.9 min on 16 vCPUs (AMD EPYC)."]}}